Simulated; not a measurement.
{"material": "rutile TiO₂ with 1 Ge for Ti in 8 formula units, as a (101) film clamped to the lattice of RuO₂", "wanted": "its permittivity, soft modes and gap, as a capacitor's dielectric", "series": ["rutile TiO₂ with 1 M for Ti in 8 formula units, as a (101) film clamped to the lattice of RuO₂: M changes", "rutile TiO₂ with 1 Ge for Ti in 8 formula units, as a (hkl) film clamped to the lattice of RuO₂: the film's plane changes", "rutile TiO₂ with 1 Ge for Ti in 8 formula units, as a (101) film clamped to the lattice of an electrode: the electrode changes"], "method": "Plane-wave PAW DFT in VASP 6.6.1 (a patched build, r10), at 0 K and without spin, in a neutral periodic cell, Ti₇GeO₁₆. It has a cutoff of 600 eV, mostly the GW potentials, a correction for Pulay stress, and 16 k-points, moved a quarter of a step off Γ. The learned potential PET-MAD searched for distortions from 33 shaken starts, and PBEsol relaxed its lowest 3 minima and went on from the lowest. Each functional relaxed the atoms and the lattice itself, and went on downhill wherever a vibration at Γ was unstable, alone or with a strain, whose stiffness was taken from the learned potential. So only distortions with this cell's period were tried. The film is a bulk cell with no surfaces, which can stretch and shear out of its plane. Its strain is counted from the stress-free cell's lattice in the same functional, with the shear that its dopants' order gives it, and is positive in tension. The electrode gives only its lattice, which is relaxed in that functional without spin. The misfit is between the two crystals' lattices, each averaged to its ideal phase's symmetry. Force constants are by central differences: along all 69 directions in PBEsol, and along the soft and polar ones (13 in r²SCAN+rVV10 and 15 in the LDA) in the others, with PBEsol's between the rest. Optical permittivities and Born charges are by perturbation theory, which VASP doesn't have for meta-GGAs. So each permittivity that is labelled r²SCAN+rVV10 has that functional's structure and forces, but PBEsol's optical part and Born charges on that structure. For fields of 1 MV/cm, the atoms are relaxed at fixed strain under the field's forces on their zero-field Born charges, with the symmetry that the field leaves. Gaps are on a finer mesh through Γ. A hybrid's is for the r²SCAN+rVV10 structure, as PBEsol's gap there plus the hybrid's change from it on a coarse mesh. The dielectric-dependent hybrid is PBE0 with its share of exact exchange set to 1 over PBEsol's mean optical permittivity there. In r²SCAN+rVV10 the force on an atom of Ge has a numerical ripple as it crosses the real-space grid. That was measured by sliding the whole crystal rigidly, at one k-point, and taken off the force constants, though some of it remains in the structure and in the values in a field. ", "definitions": "Permittivities are relative and at fixed strain, for one domain with classical ions at 0 K, and have no part from moving walls, hopping defects or carriers. a, b and c are the conventional axes of the ideal rutile structure, as this cell deforms them. Where it shears them, values along a, b and c are along the three perpendicular directions that lie nearest to them. A mean is a third of the trace. A numerical range is for every force constant being 0.1 eV/Å² stiffer or softer, and a permittivity is given as over a value where a direction that carries a dipole is too flat to resolve. The permittivity between two fields is the change in electric displacement over the change in field, each applied to the relaxed cell. An axis's soft mode is the lowest transverse vibration that gives at least a tenth of the ions' permittivity along it, or else the one that gives most. Where several give about a tenth, a slight change in the forces can change which that is. Even with no strain, a film's plane can split equal vibrations, and so their share. A negative frequency is an imaginary one. A polar distortion is one that allows a polarisation which the ions on their ideal sites wouldn't, and may be only a dopant's off-centring. Shifts are from the nearest ideal sites, less the anions' mean shift. Their polarisation has no part from the electrons, and includes that of the atoms that move around a dopant or vacancy, which isn't ferroelectricity. Space groups hold within 0.012 Å, and coordinations are Hoppe's effective ones. A cell's framework is the bonds of the cations on Ti's sites, up to 1.3 times each one's mean length. The cell counts as its phase while it keeps most of the ideal framework's bonds, gains few others, and keeps roughly its shape, so it may be tilted, distorted, or rebuilt around a dopant.", "known_errors": ["Against measurements, where the first method is judged by marks that were set beforehand. In these checks alone, a cell with any polar distortion counts as having a 1/ε of 0, since none of the measured crystals is ferroelectric.", "1/ε of rutile, anatase, SnO₂ and GeO₂ at room temperature, in r²SCAN+rVV10, PBEsol and the LDA: 7 values are off by a mean 27%, 31% and 21%, or with signs −23%, −31% and −19% (mark 20%). That misses.", "1/ε of rutile, titanates and BaZrO₃ under 50 K, in r²SCAN+rVV10, PBEsol and the LDA: 6 values are off by a mean 32%, 49% and 31%, or with signs −27%, −49% and −2.7% (mark 20%). That misses.", "1/ε between undoped oxides or their axes, in r²SCAN+rVV10, PBEsol and the LDA: 20 changes are off by 23%, 24% and 26% of their mean size (mark 50%); the sign is right in 20, 20 and 20 of 20 (mark 80%). That passes. Scored again afterwards, with each polar cell's own permittivity: 20 changes are off by 24%, 26% and 26% of their mean size; the sign is right in 20, 19 and 20 of 20.", "1/ε with doping or alloying, in rutile, perovskites and MgO, where Al in rutile has only a sign, in r²SCAN+rVV10, PBEsol and the LDA: 7 changes are off by 132%, 122% and 136% of their mean size (mark 50%); the sign is right in 8, 5 and 7 of 10 (mark 80%). That misses. Scored again afterwards, with each polar cell's own permittivity: 7 changes are off by 62%, 72% and 63% of their mean size; the sign is right in 8, 6 and 7 of 10.", "Anatase's soft mode under strain, with no measurement on strained rutile, in r²SCAN+rVV10, PBEsol and the LDA: 3 changes are off by 113%, 121% and 62% of their mean size (mark 50%); the sign is right in 3, 3 and 3 of 3 (mark 100%). That misses.", "SrTiO₃'s permittivity between ±1 MV/cm at room temperature, from a fit that is probably extrapolated, and which of two directions in rutile a field lowers more, in r²SCAN+rVV10, PBEsol and the LDA: 1 value is off by 39%, 54% and 17%, or with signs 39%, 54% and 17% (mark 30%); the sign is right in 1, 1 and 1 of 1 (mark 100%). That misses.", "Undoped oxides' soft modes at room temperature, in r²SCAN+rVV10, PBEsol and the LDA: 11 values are off by a mean 17%, 27% and 15%, or with signs −14%, −27% and −9% (mark 15%). That misses.", "Lattice constants from rutile to RuO₂, IrO₂ and SnO₂, in r²SCAN+rVV10, PBEsol and the LDA: 6 changes are off by 10%, 17% and 16% of their mean size (mark 20%); the sign is right in 6, 6 and 6 of 6 (mark 100%). That passes.", "Undoped oxides' lattice constants at room temperature, in r²SCAN+rVV10, PBEsol and the LDA: 12 values are off by a mean 0.2%, 0.3% and 1.2%, or with signs −0.2%, −0.3% and −1.2% (mark 0.5%). That passes.", "Undoped oxides' optical permittivity, which for the first method is PBEsol's on its structure, in r²SCAN+rVV10, PBEsol and the LDA: 7 values are off by a mean 15%, 16% and 15%, or with signs 15%, 16% and 15% (mark 10%). That misses.", "Undoped oxides' gaps, mostly optical ones, in HSE06, the dielectric-dependent hybrid, r²SCAN+rVV10, PBEsol and the LDA: 18 values are off by a mean 8%, 6%, 29%, 42% and 40%, or with signs −2.6%, 3.0%, −29%, −42% and −40% (mark 10%); 11 changes are off by 38%, 20%, 38%, 48% and 43% of their mean size (mark 50%); the sign is right in 10, 11, 10, 9 and 10 of 11 (mark 80%). That passes.", "Undoped rutile TiO₂ is much too soft here. Its permittivity in r²SCAN+rVV10 is about 270 along a and 440 along c, against a measured 90 and 167 at room temperature, and 115 and 251 at 4 K (Samara and Peercy). So it probably turns polar too readily with strain or dopants. In PBEsol even the stress-free crystal distorts, by its vibration at (½, ½, ¼), which the real one doesn't.", "A ferroelectric cell's permittivity is that of one frozen domain. So a dopant or strain that makes it more polar can lower it here, and yet raise it at room temperature, by bringing the Curie point nearer. No such permittivity has a check against measurements.", "A finer k-mesh moved a soft mode's force constant by up to 0.1 eV/Å² in rutile, anatase and SrTiO₃, which is about 3% of a permittivity of 100, and 30% of one of 1,000. Equivalent axes can differ by as much. Four cases were repeated whole on finer meshes, which moved their gaps by under 1%.", "In the first 63 repeats in Quantum ESPRESSO, with other potentials, PBEsol's 1/ε differed by a median 3%. Soft crystals differed more: KTaO₃'s permittivity was about 330 here and 2,500 there, and BaO's 109 and 75.", "A doped cell is one arrangement, and not an average over them. So the arrangement, and the cell's shape, can decide the sign of a change, and of a trend with the share.", "The learned potential slightly favours polar forms. Of the first 135 cells that were searched again from another seed, two ended lower, by 1 and 4 meV per formula unit. "], "static_permittivity_normal_to_the_film": {"r²SCAN+rVV10": 147, "PBEsol": 175, "LDA": 146}, "static_permittivity_along_a_b_c": {"r²SCAN+rVV10": [138, 109, 138], "PBEsol": [136, 107, 169], "LDA": [146, 111, 133]}, "mean_static_permittivity": {"r²SCAN+rVV10": 129, "PBEsol": 137, "LDA": 130}, "principal_static_permittivities": {"r²SCAN+rVV10": [106, 131, 149], "PBEsol": [100, 132, 179], "LDA": [99.1, 131, 159]}, "optical_permittivity_along_a_b_c": {"PBEsol on the r²SCAN+rVV10 structure": [7.06, 6.87, 8.19], "PBEsol": [6.96, 6.76, 8.13], "LDA": [7.11, 6.91, 8.21]}, "normal to the film": {"static_permittivity's_numerical_range": {"r²SCAN+rVV10": [142, 154], "PBEsol": [167, 185], "LDA": [140, 153]}, "permittivity_between_fields_of_±1_MV_per_cm": {"r²SCAN+rVV10": 170, "PBEsol": 159, "LDA": 162}, "polarisation_gained_in_each_field_uC_per_cm2": {"r²SCAN+rVV10": [14.97, 14.97], "PBEsol": [13.99, 13.99], "LDA": [14.26, 14.26]}, "energy_stored_in_each_field_J_per_cm3": {"r²SCAN+rVV10": [8.15, 8.15], "PBEsol": [6.68, 6.68], "LDA": [6.98, 6.98]}}, "soft_mode_along_a_b_c_per_cm": {"r²SCAN+rVV10": [88, 88, 113], "PBEsol": [78, 78, 103], "LDA": [88, 110, 116]}, "its_share_of_the_ions'_permittivity": {"r²SCAN+rVV10": [0.22, 0.12, 0.32], "PBEsol": [0.27, 0.2, 0.45], "LDA": [0.19, 0.31, 0.35]}, "the_cell's_lowest_and_highest_optical_vibration_per_cm": {"PBEsol": [66, 814]}, "gap_eV": {"r²SCAN+rVV10": 2.26, "PBEsol": 1.9, "LDA": 1.84, "HSE06": 3.5, "dielectric-dependent hybrid": 3.15}, "dielectric-dependent_hybrid's_share_of_exact_exchange": 0.136, "space_group": {"r²SCAN+rVV10": "P-1", "PBEsol": "P-1", "LDA": "P-1"}, "a_b_c_A": {"r²SCAN+rVV10": [4.597, 4.466, 2.953], "PBEsol": [4.603, 4.466, 2.947], "LDA": [4.566, 4.43, 2.925]}, "angles_deg": {"r²SCAN+rVV10": [90.0, 89.5, 89.8], "PBEsol": [90.0, 89.3, 89.7], "LDA": [90.0, 89.4, 89.9]}, "volume_per_formula_unit_A3": {"r²SCAN+rVV10": 30.31, "PBEsol": 30.29, "LDA": 29.58}, "mean_polar_shift_of_Ti_along_a_b_c_A": {"r²SCAN+rVV10": [0.0, 0.0, 0.0], "PBEsol": [0.0, 0.0, 0.0], "LDA": [0.0, 0.0, 0.0]}, "as_a_film": {"normal_along_a_b_c": [0.54, 0.0, 0.84], "electrode's_a_c_A": {"r²SCAN+rVV10": [4.466, 3.106], "PBEsol": [4.466, 3.094], "LDA": [4.43, 3.077]}, "strain_of_a_c_that_sets_the_plane_percent": {"r²SCAN+rVV10": [-2.15, 5.48], "PBEsol": [-2.4, 5.36], "LDA": [-2.26, 5.53]}, "mean_stress_in_the_plane_GPa": {"r²SCAN+rVV10": -3.4, "PBEsol": -3.9, "LDA": -3.7}, "energy_over_the_stress-free_cell_meV_per_formula_unit": {"r²SCAN+rVV10": 8.1, "PBEsol": 10.8, "LDA": 8.8}}, "what_explains_them_in_r²SCAN+rVV10": {"by_element": {"Ti": {"mean_bond_A": 1.946, "shortest_bond_A": 1.892, "coordination": 5.9, "largest_shift_A": 0.08, "mean_PBEsol_born_charge_along_a_b_c_e": [6.28, 6.02, 7.36]}, "Ge": {"mean_bond_A": 1.899, "shortest_bond_A": 1.883, "coordination": 6.0, "largest_shift_A": 0.0, "mean_PBEsol_born_charge_along_a_b_c_e": [4.94, 4.81, 5.38]}, "O": {"largest_shift_A": 0.08, "mean_PBEsol_born_charge_along_a_b_c_e": [-3.05, -2.93, -3.55]}}, "framework's_bonds": {"ideal": 48, "lost": 0, "new": 0}, "valence_edge": {"over_the_mean_potential_at_the_oxygen_cores_eV": 122.84, "elements'_shares": {"O": 0.98}}, "conduction_edge": {"over_the_mean_potential_at_the_oxygen_cores_eV": 125.1, "elements'_shares": {"Ti": 0.92, "O": 0.06}}}, "changes": {"from": "rutile TiO₂ with 1 Ge for Ti in 8 formula units, stress-free", "1000 over the mean static permittivity": {"r²SCAN+rVV10": 0.5, "PBEsol": 1.1, "LDA": 0.3, "methods_agree_on_the_sign": "too close to tell"}, "the gap, in eV": {"r²SCAN+rVV10": 0.03, "PBEsol": 0.03, "LDA": 0.04, "HSE06": 0.04, "dielectric-dependent hybrid": 0.02, "methods_agree_on_the_sign": "too close to tell"}}, "r²SCAN+rVV10_structure": {"cell_A": [[4.601, 4.474, -0.158], [4.587, -4.458, -0.155], [-4.848, -0.007, -5.744]], "fractional_positions": {"Ti": "0.3617 0.8755 0.7495; 0.8883 0.3745 0.7505; 0.2579 0.2504 0.4999; 0.6250 0.1250 0.2500; 0.9921 0.9996 0.0001; 0.7408 0.7491 0.4983; 0.5092 0.5009 0.0017", "Ge": "0.1250 0.6250 0.2500", "O": "0.3820 0.1792 0.7498; 0.3679 0.5713 0.7512; 0.0510 0.7525 0.4901; 0.4387 0.7385 0.4913; 0.1185 0.3250 0.2504; 0.1315 0.9250 0.2496; 0.1990 0.4975 0.0099; 0.8680 0.0708 0.7502; 0.8821 0.6787 0.7488; 0.5571 0.2588 0.5026; 0.9477 0.2429 0.5013; 0.6328 0.4275 0.2494; 0.3023 0.0071 0.9987; 0.6929 0.9912 0.9974; 0.6172 0.8225 0.2506; 0.8113 0.5115 0.0087"}}, "run_times": ["a search with the learned potential PET-MAD, 3 runs (12 to 24 atoms): 31 to 116 s each on 16 vCPUs (AMD EPYC, Intel Xeon).", "PBEsol relaxation in VASP, 8 runs (12 to 24 atoms): 256 to 535 s each on 16 vCPUs (AMD EPYC, Intel Xeon).", "PBEsol forces on displaced atoms in VASP, 10 runs (24 atoms): 597 to 2,041 s each on 16 vCPUs (AMD EPYC, Intel Xeon).", "r²SCAN+rVV10 relaxation in VASP, 5 runs (12 to 24 atoms): 723 to 2,184 s each on 16 vCPUs (AMD EPYC).", "PBEsol permittivity and Born charges by perturbation theory in VASP, 3 runs (24 atoms): 1,101 to 1,503 s each on 16 vCPUs (AMD EPYC).", "r²SCAN+rVV10 forces on displaced atoms in VASP, 10 runs (24 atoms): 444 to 1,144 s each on 16 vCPUs (AMD EPYC, Intel Xeon).", "r²SCAN+rVV10 forces on a crystal that slides across the grid in VASP, 2 runs (24 atoms): 386 to 563 s each on 16 vCPUs (AMD EPYC, Intel Xeon).", "r²SCAN+rVV10 relaxation under constant forces in VASP, 4 runs (24 atoms): 712 to 1,362 s each on 16 vCPUs (AMD EPYC).", "r²SCAN+rVV10 levels on a fine mesh in VASP (24 atoms): 586 s on 16 vCPUs (AMD EPYC).", "PBEsol relaxation under constant forces in VASP (24 atoms): 515 s on 16 vCPUs (AMD EPYC).", "PBEsol levels on a fine mesh in VASP, 3 runs (24 atoms): 155 to 235 s each on 16 vCPUs (AMD EPYC, Intel Xeon).", "LDA relaxation in VASP, 3 runs (12 to 24 atoms): 285 to 507 s each on 16 vCPUs (AMD EPYC, Intel Xeon).", "LDA forces on displaced atoms in VASP, 5 runs (24 atoms): 394 to 758 s each on 16 vCPUs (AMD EPYC, Intel Xeon).", "LDA permittivity and Born charges by perturbation theory in VASP (24 atoms): 974 s on 16 vCPUs (Intel Xeon).", "LDA relaxation under constant forces in VASP (24 atoms): 549 s on 16 vCPUs (AMD EPYC).", "LDA levels on a fine mesh in VASP (24 atoms): 232 s on 16 vCPUs (AMD EPYC).", "HSE06 single point in VASP, 2 runs (24 atoms): 470 to 734 s each on 32 vCPUs (AMD EPYC, Intel Xeon).", "dielectric-dependent hybrid single point in VASP (24 atoms): 648 s on 32 vCPUs (AMD EPYC)."]}